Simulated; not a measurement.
{"formula": "MgTeO4", "space_group": "Pbcn", "property": "Bader charges", "method": {"name": "r²SCAN, with Bader's analysis of the density", "program": "our DFT code", "known_error": "In our tests on over 100 crystals, our DFT code's and VASP's mean charges of an element differed by 0.01 e in the median, and by about 0.3 e at most, in perchlorates, where our DFT code's match a calculation with all the electrons."}, "notes": ["Sites are numbered by element in the order of the structure's list, and are given only where an element's atoms differ by 0.05 e or more.", "A Bader charge is not an oxidation state: in a salt it's usually smaller, and in an alloy it also counts how the atoms share the space.", "Our own script averages the atoms' charges, and gives any maximum of the density on a bond between two like atoms of a non-metal or metalloid to those atoms.", "The values leave out spin–orbit coupling.", "The remaining notes are on the crystal's structure and ground state.", "The gap in r²SCAN is typically 20 to 30% too narrow, by our tests."], "structure": {"cell": {"a": 4.657, "b": 11.904, "c": 4.932}, "sites": [["Mg", "4c", 0, 0.174, 0.25], ["Te", "4c", 0, 0.4231, 0.25], ["O", "8d", 0.2277, 0.4515, 0.5764], ["O", "8d", 0.2301, 0.3153, 0.0922]], "relaxed_in": "r²SCAN", "starting_structure": "a guess, made by putting other elements into another crystal's structure, and relaxing or resizing it with learned potentials"}, "values": {"mean_charges_e": {"Mg": 1.78, "Te": 3.4, "O": -1.3}, "charges_of_unlike_sites_e": {"O1": -1.27, "O2": -1.33}, "mean_basin_volumes_Å3": {"Mg": 4.9, "Te": 8.6, "O": 13.7}}, "ground_state": {"method": "r²SCAN", "program": "our DFT code", "energy_above_hull_meV_per_atom": 35, "magnetic_order": "none"}, "notes_on_the_results": {"notes": ["The remaining notes are on the crystal's structure and ground state.", "The crystal lies 35 meV per atom above another structure of this formula, one from the Materials Project in space group P2/c."]}, "run_times": {"this_property": ["Our DFT code, r²SCAN single point with Bader charges (24 atoms, 128 k-points): 53 s on 4 vCPUs (Intel Xeon)."]}}